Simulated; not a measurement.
{"material": "amorphous SiO₂/largely crystalline HfO₂ with an oxide layer of 50% Be and 50% Zr", "family": "dipole layers between amorphous silica and largely crystalline hafnia", "design": {"dopant": "Zr", "codopant": "Be", "share": 50}, "added_cations_1e14_per_cm2": {"Be": 3.63, "Zr": 3.63}, "method": "Learned potentials made this structure. NEP89 quenched the two films, and PET-MAD relaxed them, and then, with every mass set to 25 u, melted the middle of the stack at 5000 K, held it at 3200 K for 4.5 ps, cooled it to 1400 K in 9 ps and then to 100 K, and relaxed it. r²SCAN at 500 eV (PAW, Γ point, dipole correction) then relaxed it for up to 12 steps, towards 0.12 eV/Å. Atoms tagged 0 stayed where the potentials put them, and those tagged 2 moved as one body. The undoped stacks' and crystalline oxides' values were calculated beforehand in the DFT code, with the same PAW files. A threshold shift is the vacuum step of a blank, which is the same stack with a layer of HfO₂, less this stack's.", "check_against_measurements": "This method missed its check: for six elements, differences between mean shifts were 0.32 V off, where 0.25 was allowed and predicting no change gives 0.44. That supports a large change's direction, and not its size. The other quantities are unchecked. No measured shift was compared for Be. No measured shift was compared for Zr.", "limits": "There is no silicon channel, gate metal or fixed charge, and the layer was put at the interface by hand. The potentials have no explicit long-range electrostatics. PET-MAD's energies favour large dipoles more than r²SCAN's do, so it probably exaggerates differences between layers. The slab's free faces can set its gap. The melt's height is fixed by an assumed volume for each oxide, which the added thickness mostly repeats.", "note": "This is one small glass. Its step scatters from glass to glass by 0.6 to 1.2 V, depending on the layer, so only the mean of many is a prediction. A state's shares are as the DFT code divides it among the atoms, and another division would give other shares.", "zero_of_the_shifts": "The blank only adds HfO₂ to HfO₂, which should shift nothing, yet its vacuum step lies 0.26 ± 0.05 V from that of the stack with no layer, for an unknown cause. So the zero of these shifts is unsure by about that much, and those from the blank were mostly more negative than the measured ones.", "threshold_shift_of_all_cells_V": {"mean": 0.034, "standard_error": 0.067, "cells": 128, "mean_from_the_stack_with_no_layer": 0.299}, "r2SCAN": {"vacuum_step_hafnia_less_silica_eV": -1.374, "slab_gap_eV": 4.199, "highest_filled_state_shares": {"O": 0.95, "Si": 0.0, "Hf": 0.04, "Zr": 0.0, "Be": 0.01}, "lowest_empty_state_shares": {"O": 0.32, "Si": 0.01, "Hf": 0.12, "Zr": 0.55, "Be": 0.01}, "threshold_shift_V": 0.627, "largest_force_left_eV_per_angstrom": 0.096, "dopants": {"Be": {"effective_coordination_number": 2.94, "oxygen_bond_angstrom": 1.554, "share_of_its_oxygens_on_Si": 0.25, "share_of_its_oxygens_on_Hf": 0.67}, "Zr": {"effective_coordination_number": 4.87, "oxygen_bond_angstrom": 2.063, "share_of_its_oxygens_on_Si": 0.2, "share_of_its_oxygens_on_Hf": 0.6}}, "Si_O_Si_bridges": 43, "oxygens_on_one_Si": 10, "O_O_bonds": 0}, "structure_from_the_learned_potentials": {"cell_angstrom": [10.5, 10.5, 28.0], "elements": "O Si Si O Si Si O O O O O O O O Si Si O Si O O Si O Si O O O O O O O O O Si Si Si Si O Si O O O O O O O O O Si Si Si O O Si O Si Si Si O O Si O Si O O O O O O O O Si O O O O Hf O Hf Hf O O Hf O O Hf O O O O O O O O O Hf O O O O Hf Hf O Hf Hf Hf O O Hf O Hf O O Hf Hf Hf O Hf O Hf Hf O Hf O O O O O O O O O O O O Hf O O Hf O O Hf Hf O O O Zr Be Zr O O Zr O O O Zr O O Be O O Be O Be O", "tags": "00111101010010011110101010000111100000111001111110000100010111100000100121211221211121122222111212121221122221222221121211111112212111122221121211111111111111111111", "positions_angstrom": [[3.792, 8.636, 7.493], [7.759, 6.128, 5.76], [9.873, 1.344, 9.374], [6.173, 0.414, 10.044], [0.088, 8.731, 8.813], [2.024, 9.47, 10.853], [2.529, 9.743, 5.564], [4.084, 5.196, 9.677], [0.84, 8.974, 7.367], [9.617, 7.399, 8.819], [9.82, 1.981, 7.895], [0.315, 0.647, 5.875], [1.239, 8.415, 9.899], [5.934, 2.507, 5.469], [5.158, 8.145, 8.234], [5.888, 0.365, 11.642], [8.025, 3.675, 11.777], [3.185, 1.146, 8.925], [4.646, 1.354, 11.956], [5.305, 6.587, 7.852], [0.652, 2.359, 11.986], [7.894, 6.068, 7.371], [4.741, 5.255, 11.145], [7.062, 10.428, 5.424], [6.334, 5.343, 11.228], [6.581, 5.103, 5.312], [7.075, 1.338, 7.621], [5.059, 8.904, 5.186], [7.426, 7.683, 5.351], [5.029, 8.253, 9.844], [1.002, 6.164, 13.918], [6.393, 3.046, 9.579], [7.876, 3.488, 10.165], [0.003, 4.905, 5.898], [1.467, 10.311, 6.648], [2.9, 5.617, 5.693], [6.392, 8.9, 7.491], [5.436, 4.038, 5.777], [4.144, 3.963, 11.92], [4.323, 6.654, 11.897], [8.54, 1.978, 10.029], [0.161, 3.307, 5.745], [8.515, 2.015, 5.572], [9.727, 9.113, 13.468], [1.042, 10.206, 11.81], [0.5, 1.998, 10.376], [3.192, 2.433, 9.943], [4.198, 4.001, 16.03], [6.094, 1.57, 8.881], [7.073, 1.446, 6.003], [10.377, 5.223, 7.497], [4.625, 1.343, 8.201], [3.629, 8.592, 5.857], [8.658, 4.754, 9.457], [6.535, 8.962, 5.852], [9.963, 1.967, 6.275], [4.356, 5.309, 8.116], [2.212, 2.245, 12.377], [9.2, 5.596, 5.177], [3.562, 2.491, 11.54], [2.99, 10.389, 9.915], [4.561, 8.19, 11.398], [9.904, 10.196, 9.236], [1.372, 5.433, 5.225], [4.016, 4.548, 5.106], [2.956, 5.472, 7.318], [5.168, 4.098, 7.392], [2.117, 0.875, 7.722], [10.113, 1.353, 12.817], [3.246, 7.139, 5.285], [9.157, 5.873, 8.35], [7.206, 0.824, 12.429], [4.332, 7.379, 22.894], [0.899, 9.046, 19.274], [0.835, 10.193, 22.85], [5.918, 10.398, 18.708], [4.353, 9.037, 19.146], [0.834, 3.573, 21.36], [4.335, 8.825, 21.372], [6.937, 3.559, 14.139], [6.086, 4.988, 20.878], [2.519, 5.007, 18.7], [8.669, 1.178, 17.799], [4.106, 1.076, 18.908], [4.334, 3.572, 21.362], [9.679, 9.098, 17.394], [0.906, 3.807, 19.311], [6.086, 10.238, 20.888], [0.834, 4.939, 22.835], [7.832, 10.193, 22.849], [7.836, 4.94, 22.835], [2.584, 4.987, 20.879], [9.974, 3.796, 17.008], [7.914, 8.211, 15.426], [2.394, 0.069, 18.827], [7.832, 2.135, 22.89], [0.11, 3.782, 12.543], [7.832, 7.38, 22.893], [6.129, 6.775, 17.308], [6.083, 6.235, 22.465], [7.95, 7.848, 17.445], [4.332, 2.133, 22.893], [0.834, 8.827, 21.375], [8.29, 2.229, 13.181], [6.363, 2.082, 15.71], [2.585, 2.458, 21.077], [9.584, 7.712, 21.083], [7.834, 8.826, 21.374], [9.583, 10.239, 20.893], [6.173, 5.129, 18.655], [6.083, 7.712, 21.082], [2.583, 10.239, 20.89], [9.583, 6.234, 22.465], [9.582, 0.992, 22.474], [2.584, 6.235, 22.465], [0.754, 1.083, 18.42], [9.638, 4.813, 18.661], [0.834, 2.135, 22.889], [9.634, 10.397, 18.859], [6.083, 0.988, 22.471], [3.093, 8.705, 11.786], [0.81, 7.807, 17.501], [9.091, 5.864, 13.43], [9.734, 6.803, 16.606], [8.112, 6.276, 18.68], [7.797, 3.863, 19.211], [7.734, 9.255, 19.152], [9.583, 2.46, 21.079], [4.338, 10.191, 22.846], [6.041, 1.676, 17.699], [4.335, 4.939, 22.835], [2.584, 6.707, 16.907], [5.645, 4.182, 16.863], [0.859, 0.687, 15.686], [4.389, 7.766, 17.502], [9.585, 4.987, 20.877], [6.082, 2.46, 21.078], [7.833, 3.574, 21.36], [2.584, 7.713, 21.082], [4.523, 3.694, 19.245], [10.033, 1.888, 16.543], [2.584, 0.99, 22.472], [4.241, 6.214, 18.835], [0.834, 7.379, 22.894], [4.268, 8.096, 15.319], [9.798, 7.556, 14.56], [4.808, 2.381, 18.486], [7.156, 5.334, 13.1], [6.402, 7.033, 13.677], [8.526, 1.902, 15.171], [6.124, 8.8, 14.745], [2.965, 3.919, 17.087], [0.808, 6.224, 18.722], [6.155, 0.316, 14.88], [2.706, 6.781, 14.856], [5.57, 9.288, 12.171], [3.866, 5.2, 14.974], [10.432, 10.262, 12.796], [1.153, 8.354, 15.386], [6.01, 9.224, 17.09], [1.535, 9.869, 15.87], [2.434, 9.432, 17.178], [0.016, 5.151, 13.21], [4.492, 2.595, 15.294]]}, "structure_after_r2SCAN": {"cell_angstrom": [10.5, 10.5, 28.0], "elements": "O Si Si O Si Si O O O O O O O O Si Si O Si O O Si O Si O O O O O O O O O Si Si Si Si O Si O O O O O O O O O Si Si Si O O Si O Si Si Si O O Si O Si O O O O O O O O Si O O O O Hf O Hf Hf O O Hf O O Hf O O O O O O O O O Hf O O O O Hf Hf O Hf Hf Hf O O Hf O Hf O O Hf Hf Hf O Hf O Hf Hf O Hf O O O O O O O O O O O O Hf O O Hf O O Hf Hf O O O Zr Be Zr O O Zr O O O Zr O O Be O O Be O Be O", "tags": "00111101010010011110101010000111100000111001111110000100010111100000100121211221211121122222111212121221122221222221121211111112212111122221121211111111111111111111", "positions_angstrom": [[3.792, 8.636, 7.493], [7.759, 6.128, 5.76], [9.861, 1.3, 9.35], [6.181, 0.37, 10.013], [0.088, 8.719, 8.813], [2.124, 9.44, 10.816], [2.529, 9.743, 5.564], [4.027, 5.176, 9.667], [0.84, 8.974, 7.367], [9.629, 7.384, 8.832], [9.82, 1.981, 7.895], [0.315, 0.647, 5.875], [1.224, 8.426, 9.927], [5.934, 2.507, 5.469], [5.158, 8.145, 8.234], [5.923, 0.326, 11.624], [7.977, 3.682, 11.691], [3.196, 1.115, 8.916], [4.633, 1.258, 11.928], [5.305, 6.587, 7.852], [0.691, 2.0, 11.977], [7.894, 6.068, 7.371], [4.733, 5.205, 11.11], [7.062, 10.428, 5.424], [6.315, 5.333, 11.108], [6.581, 5.103, 5.312], [7.075, 1.338, 7.621], [5.059, 8.904, 5.186], [7.426, 7.683, 5.351], [5.049, 8.189, 9.847], [1.124, 5.777, 13.698], [6.39, 3.016, 9.543], [7.867, 3.474, 10.099], [0.003, 4.905, 5.898], [1.467, 10.311, 6.648], [2.9, 5.617, 5.693], [6.392, 8.9, 7.491], [5.436, 4.038, 5.777], [4.197, 3.892, 11.889], [4.298, 6.578, 11.924], [8.563, 1.972, 10.035], [0.161, 3.307, 5.745], [8.515, 2.015, 5.572], [9.93, 8.736, 13.106], [1.267, 10.304, 11.81], [0.536, 1.853, 10.338], [3.166, 2.367, 9.964], [4.323, 3.67, 15.757], [6.09, 1.537, 8.875], [7.073, 1.446, 6.003], [10.377, 5.223, 7.497], [4.625, 1.343, 8.201], [3.629, 8.592, 5.857], [8.664, 4.734, 9.422], [6.535, 8.962, 5.852], [9.963, 1.967, 6.275], [4.356, 5.309, 8.116], [2.227, 2.241, 12.405], [9.2, 5.596, 5.177], [3.58, 2.428, 11.55], [3.081, 10.298, 9.834], [4.617, 8.117, 11.406], [9.86, 10.159, 9.215], [1.372, 5.433, 5.225], [4.016, 4.548, 5.106], [2.956, 5.472, 7.318], [5.168, 4.098, 7.392], [2.117, 0.875, 7.722], [10.088, 1.025, 12.754], [3.246, 7.139, 5.285], [9.157, 5.873, 8.35], [7.234, 0.857, 12.355], [4.499, 6.982, 22.624], [1.077, 8.66, 19.007], [1.001, 9.796, 22.579], [6.072, 10.029, 18.457], [4.504, 8.659, 18.875], [1.001, 3.176, 21.089], [4.501, 8.428, 21.102], [7.056, 3.452, 14.064], [6.253, 4.591, 20.608], [2.669, 4.624, 18.435], [8.826, 0.802, 17.541], [4.255, 0.697, 18.657], [4.5, 3.175, 21.092], [9.858, 8.732, 17.132], [1.068, 3.422, 19.04], [6.253, 9.841, 20.618], [1.0, 4.541, 22.564], [7.998, 9.795, 22.579], [8.003, 4.542, 22.564], [2.751, 4.59, 20.608], [10.148, 3.441, 16.751], [8.094, 7.949, 15.205], [2.555, -0.318, 18.558], [7.998, 1.738, 22.62], [-0.072, 3.366, 12.582], [7.998, 6.982, 22.623], [6.296, 6.4, 17.03], [6.25, 5.837, 22.194], [8.12, 7.476, 17.2], [4.499, 1.736, 22.622], [1.001, 8.429, 21.105], [8.451, 2.219, 13.035], [6.514, 1.854, 15.527], [2.751, 2.061, 20.807], [9.751, 7.315, 20.813], [8.001, 8.428, 21.103], [9.749, 9.841, 20.623], [6.332, 4.763, 18.398], [6.25, 7.314, 20.812], [2.75, 9.842, 20.62], [9.75, 5.836, 22.194], [9.749, 0.594, 22.204], [2.75, 5.837, 22.194], [0.92, 0.702, 18.13], [9.799, 4.45, 18.399], [1.0, 1.738, 22.619], [9.803, 10.023, 18.588], [6.25, 0.59, 22.201], [3.139, 8.632, 11.76], [0.976, 7.423, 17.24], [9.156, 5.61, 13.303], [9.879, 6.438, 16.375], [8.26, 5.902, 18.434], [7.959, 3.482, 18.934], [7.9, 8.873, 18.88], [9.75, 2.062, 20.809], [4.504, 9.794, 22.576], [6.206, 1.328, 17.498], [4.502, 4.541, 22.565], [2.732, 6.356, 16.633], [5.766, 3.811, 16.62], [0.932, 0.294, 15.366], [4.542, 7.38, 17.231], [9.751, 4.59, 20.607], [6.249, 2.062, 20.808], [7.999, 3.177, 21.09], [2.751, 7.316, 20.812], [4.667, 3.311, 18.98], [10.174, 1.533, 16.287], [2.75, 0.592, 22.202], [4.4, 5.832, 18.562], [1.0, 6.982, 22.623], [4.391, 7.79, 15.091], [9.922, 7.276, 14.327], [4.97, 1.993, 18.257], [7.178, 5.199, 12.992], [6.511, 6.966, 13.422], [8.609, 1.708, 14.997], [6.247, 8.606, 14.612], [3.083, 3.577, 16.796], [0.973, 5.85, 18.467], [6.279, 0.076, 14.731], [2.854, 6.466, 14.555], [5.618, 9.241, 12.138], [4.051, 4.915, 14.736], [10.556, 10.031, 12.701], [1.299, 8.007, 15.111], [6.15, 8.858, 16.843], [1.662, 9.512, 15.602], [2.568, 9.092, 16.891], [0.03, 4.825, 13.118], [4.63, 2.286, 15.002]]}, "run_times": ["melt and quench of 2 cells with the learned potential PET-MAD, 64 runs (164 atoms): 2,131 to 5,766 s each on 4 vCPUs (AMD EPYC, Intel Xeon).", "r²SCAN relaxation, 128 runs (164 atoms): 101 to 643 s each on 16 vCPUs (AMD EPYC, Intel Xeon).", "HSE06 single point, 4 runs (164 atoms): 531 to 794 s each on 16 vCPUs (AMD EPYC, Intel Xeon)."]}